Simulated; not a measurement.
{"formula": "ZnInRhO4", "space_group": "Imma", "property": "refractive index and optical absorption", "method": {"name": "r²SCAN by independent particles, moved to HSE06's gap, without excitons, local fields, phonons or spin–orbit coupling", "program": "dft"}, "notes": ["If this gap lies between the filled and the empty d levels of Rh, excitations within that shell can absorb light far below it.", "The onsets share the error of HSE06's gap. In our tests on 13 compounds of Ru, Rh or Os without moments, to which it gave under 2.3 eV, HSE06's gap was always wider than the measured one, by 0.35 eV on average.", "Coordinates of k are in the reciprocal axes of the conventional cell.", "The remaining notes are on the crystal's structure and ground state.", "The gap of an oxide of Zn, Cd, In or tetravalent Sn in r²SCAN is often half the real one."], "caution": "Some of these results are doubtful; see the notes after them.", "structure": {"cell": {"a": 6.138, "b": 6.215, "c": 8.686}, "sites": [["Zn", "4e", 0, 0.25, 0.6192], ["In", "4a", 0, 0, 0], ["Rh", "4c", 0.25, 0.25, 0.25], ["O", "8h", 0, 0.0243, 0.2501], ["O", "8i", 0.2402, 0.25, 0.0122]], "relaxed_in": "r²SCAN", "starting_structure": "a calculated one from the Alexandria database"}, "values": {"refractive_index_at_long_wavelengths": 2.17, "electronic_permittivity": 4.71, "refractive_index_at_589_nm": 2.25, "refractive_index_at_589_nm_by_polarisation": {"along a": 2.28, "along b": 2.25, "along c": 2.21}, "birefringence_at_long_wavelengths": 0.06, "birefringence_at_589_nm": 0.076, "abbe_number": null, "onset_of_direct_absorption_at_1_per_μm_eV": 3.41, "onset_above_band_gap_eV": 0.77, "onset_of_direct_absorption_at_10_per_μm_eV": 3.69, "direct_absorption_at_589_nm_per_μm": 0, "efficiency_of_an_ideal_solar_cell_0.5_μm_thick_by_direct_absorption_percent": 1.5}, "ground_state": {"method": "r²SCAN", "program": "dft", "energy_above_hull_meV_per_atom": 30, "magnetic_order": "none"}, "notes_on_the_results": {"notes": ["The shift to HSE06's gap, of 1.53 eV, is probably set by d or f levels. It would then be false for the other transitions, and this spectrum far from the real one.", "Every transition is moved up by 1.53 eV, which makes the least direct gap 2.63 eV, as in HSE06. That is also its band gap.", "The transition across r²SCAN's least direct gap, at the zone-boundary point k = (0, 0, 1), is forbidden or nearly so: its Kane energy 2|p|²/m is under 0.01 eV. The first transition at that point whose mean Kane energy is 1 eV or more lies 2.41 eV higher.", "Direct absorption that is under 1 per μm, but can still matter in a thick piece, begins at the least direct gap of 2.63 eV.", "Some polarisation reaches 1 per μm at 3.39 eV, and at 3.49 eV all of them do, a spread of 0.09 eV. By axis, it is first reached at 3.43 eV along a, 3.39 eV along b and 3.49 eV along c.", "Up to 10 eV, the mean ε₂, smoothed, has peaks of 1.9 at 4.1 eV, 2.2 at 4.7 eV and 8.2 at 7.2 eV.", "The mean index rises by 0.0648 from 656 to 486 nm, for an Abbe number of 19.3, which doesn't count, since the crystal absorbs at or near those wavelengths.", "Sunlight (AM1.5G) offers 4.7 mA/cm² above the band gap of 2.63 eV, of which a film 500 nm thick on a mirror, with no reflection at its front, absorbs 0.7. With only the radiative loss of a perfect absorber with that gap, a film's efficiency would be 1.5%. That is as uncertain as the absorption near the edge.", "The shift exceeds the gap that it corrects, so the strength of the absorption near the edge is uncertain."], "on_the_method": {"known_error": "In our test on pyrite, in which so large a shift was set by d levels, this method put the edge of absorption over 1 eV too high."}}, "run_times": {"this_property": ["HSE06 single point with band energies (14 atoms, 108 k-points, bands at 4 k-points): 49 s on 16 vCPUs (AMD EPYC).", "r²SCAN single point with independent-particle optics, 2 runs (14 atoms, 5×5×5 k-mesh): 17 s (1 k-point for the optics, 28 empty bands) and 2.7 min (49 empty bands) on 4 vCPUs (AMD EPYC).", "Together these used 25 vCPU-minutes."]}}